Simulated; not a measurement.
{"formula": "CaCuTeO5", "space_group": "C2/c", "property": "electric field gradients and quadrupole couplings", "method": {"name": "r²SCAN+U (U = 3 eV on Cu)", "program": "dft", "known_error": "In our tests on 74 crystals, none a known magnet or with a U, 83 quadrupole couplings lay typically 10% from the measured ones, but small ones can be far off, and in four salts with nearly degenerate d orbitals Fe's Mössbauer splittings were mostly 1.6 to 3 times too large."}, "notes": ["The gradients are for atoms at rest. Vzz is the tensor's principal value of largest size. A coupling is the size of eQVzz/h, for the isotope's tabulated quadrupole moment Q (Stone, IAEA, INDC(NDS)-0833, 2021). A site's number counts its element's sites in the structure's order.", "Spin–orbit coupling is left out, which can move the gradients at and beside Te. In our tests it moved some heavy elements' by next to nothing, and Bi's in Bi₂Se₃ by over half.", "The gradients are those of the magnetic state, whose order, uneven filling of the orbitals or slight distortion can give a site a gradient or an asymmetry that the structure's symmetry forbids. Where it makes a site's atoms differ, the largest is given. An NQR line leaves out the hyperfine field of that order, which would split it.", "The remaining notes are on the crystal's structure and ground state.", "In our tests on ten oxides and oxychlorides of divalent Cu, the gap in r²SCAN with a U missed measured ones by 0.4 eV on average, and was from 1.0 too narrow to 0.4 too wide.", "r²SCAN+U can choose the wrong magnetic order, or give one to a crystal that really has none."], "caution": "The crystal's structure or ground state is in some doubt; see the notes after the results.", "values": {"sites": {"Ca": {"Vzz_1e21_V_per_m2": 5.55, "asymmetry": 0.22, "isotope": "43Ca", "quadrupole_coupling_size_MHz": 5.47, "highest_NQR_line_MHz": 1.17}, "Cu": {"Vzz_1e21_V_per_m2": -18.9, "asymmetry": 0.11, "Vzz_axis": "along a", "isotope": "63Cu", "quadrupole_coupling_size_MHz": 100, "highest_NQR_line_MHz": 50.3}, "Te": {"Vzz_1e21_V_per_m2": 18.1, "asymmetry": 0.42}, "O1": {"Vzz_1e21_V_per_m2": 12.8, "asymmetry": 0.62, "isotope": "17O", "quadrupole_coupling_size_MHz": 7.94, "highest_NQR_line_MHz": 2.24}, "O2": {"Vzz_1e21_V_per_m2": 11.3, "asymmetry": 0.23, "isotope": "17O", "quadrupole_coupling_size_MHz": 6.97, "highest_NQR_line_MHz": 2.07}, "O3": {"Vzz_1e21_V_per_m2": 12.5, "asymmetry": 0.29, "isotope": "17O", "quadrupole_coupling_size_MHz": 7.73, "highest_NQR_line_MHz": 2.28}}}, "structure": {"cell": {"a": 6.231, "b": 9.341, "c": 7.368, "beta": 111.09}, "sites": [["Ca", "4e", 0, 0.3277, 0.25], ["Cu", "4e", 0, 0.6765, 0.25], ["Te", "4a", 0, 0, 0], ["O", "4e", 0, 0.0723, 0.25], ["O", "8f", 0.0751, 0.1949, 0.579], ["O", "8f", 0.1795, 0.467, 0.9307]], "relaxed_in": "r²SCAN+U (U = 3 eV on Cu)", "starting_structure": "a calculated one from the Alexandria database"}, "ground_state": {"method": "r²SCAN+U", "program": "dft", "energy_above_hull_meV_per_atom": 43, "magnetic_order": "antiferromagnetic"}, "notes_on_the_results": {"notes": ["By Löwdin's projections, Cu's d orbitals hold 9.23 electrons, and dxy + dx²−y² − (dxz + dyz)/2 − dz² is −0.69, with z along the axis of Vzz. These counts move charge from anions to cations, so they compare only between sites with like neighbours, and to about 0.03 electron. A positive imbalance makes Vzz more positive, but uneven p orbitals, which aren't counted, often outweigh it.", "The remaining notes are on the crystal's structure and ground state.", "The electrons with a U may settle in several states, and this is the lowest that a search found in this cell."]}, "run_times": {"this_property": ["r²SCAN+U single point with electric field gradients (32 atoms, 96 k-points, spin-polarised): 40 s on 16 vCPUs (AMD EPYC).", "r²SCAN+U single point (32 atoms, 96 k-points, spin-polarised): 53 s on 16 vCPUs (AMD EPYC).", "Together these used 25 vCPU-minutes."]}}